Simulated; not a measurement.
{"formula": "Ca2Ag17", "space_group": "R-3m", "property": "orbital make-up of the electronic states", "method": {"name": "r²SCAN, with Löwdin's projections of the states", "program": "our DFT code", "known_error": "In our tests on 61 crystals, our DFT code and VASP agreed within 0.05 eV on a centre and 1 point on a share nine times in ten, but another choice of orbitals often changes a share by 10 to 60% of itself, and typically moves a centre by 0.1 eV, or by 0.3 for an early metal's d and 0.7 for a metal's p."}, "notes": ["Our DFT code projects the states on free atoms' orbitals, made orthogonal by Löwdin's method, and our own script averages over energy, so counts and shares are approximate.", "A shell's centre is the mean energy of the middle 80% of its filled states, over all its element's atoms, and its marks are the means around their 10% and 90% points. Its count includes its share of the bonds, so a formally empty shell has one too.", "Energies are from the Fermi level, and states are counted down to −12 eV. A shell may have gaps between its marks, so its centre is a mean and needn't be a level. Weight in a distant band can pull a mark far out, and the centre too.", "Densities of states are of both spins, and are converged to about 5%, except beside narrow peaks and in dips. Those at the Fermi level are averaged over about 0.1 eV, so beside a steep edge they take in its tail.", "The empty d shell of Ca is projected on for the shares, and not for the counts.", "The d shell of Ca is wide enough to take in part of the neighbours' states, so its weight at the Fermi level can be too high."], "caution": "Some of these results are doubtful; see the notes after them.", "values": {"filled_shells": {"Ag 4d": {"electrons_per_atom": 9.9, "centre_eV": -4.83, "lower_mark_eV": -6.2, "upper_mark_eV": -3.6}}, "states_at_the_fermi_level_per_eV_per_atom": 0.27, "mean_states_per_eV_per_atom_in_ranges_from_the_fermi_level": {"−1.5 to 0 eV": 0.26, "−0.3 to 0 eV": 0.27, "0 to 0.3 eV": 0.31, "0 to 1.5 eV": 0.38}, "shares_at_the_fermi_level_percent": {"Ca 3d": 12, "Ag 4d": 11, "the rest": 77}, "states_at_the_fermi_level_per_eV_per_atom_of_its_element": {"Ca 3d": 0.29, "Ag 4d": 0.034}}, "structure": {"cell": {"a": 9.553, "c": 14.081}, "sites": [["Ca", "6c", 0, 0, 0.3403], ["Ag", "6c", 0, 0, 0.099], ["Ag", "9d", 0.5, 0, 0.5], ["Ag", "18f", 0.3021, 0, 0], ["Ag", "18h", 0.1656, 0.8344, 0.4858]], "relaxed_in": "r²SCAN", "starting_structure": "a calculated one from the Alexandria database"}, "ground_state": {"method": "r²SCAN", "program": "our DFT code", "energy_above_hull_meV_per_atom": 18, "magnetic_order": "none"}, "notes_on_the_results": {"notes": ["Within 1.5 eV of the Fermi level the density of states, per eV and atom and averaged over about 0.1 eV, is highest (0.48) at +1.05 eV. Within 1.5 eV of the Fermi level it is lowest (0.22) at −1.25 eV.", "The rest of the states lies in shells that aren't named, such as most elements' outer s, or in no orbital, as between the atoms. At the Fermi level it is so large that the named shells are a poor description. Most metals' empty p shells aren't projected on, so their neighbours' counts and shares take in part of that weight."]}, "run_times": {"this_property": ["Our DFT code, r²SCAN single point with density of states, 2 runs (19 atoms, 5×5×5 k-mesh, 9×9×9 k-mesh for the density of states): 76 to 87 s each on 16 vCPUs (Intel Xeon).", "Of these, the runs added for the analysis of the shells (methods run: r²SCAN) used 23 vCPU-minutes.", "Of these, the runs added for the analysis of the Fermi level (methods run: r²SCAN) used 20 vCPU-minutes.", "A calculation may also rest on runs that weren't added for it."]}}